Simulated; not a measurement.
{"formula": "Y6IrAg5", "space_group": "Cmmm", "property": "optical response and colour of a metal", "method": {"name": "r²SCAN", "program": "dft", "known_error": "In our tests on 21 metals, its reflectance near 633 nm missed the measured one by 4 percentage points in the median, but by 19 to 28 in copper, TiN and AuAl₂, and in an earlier test by 38 in VN."}, "notes": ["The spectrum is that of independent particles, without local fields or spin–orbit coupling. The free electrons' damping isn't calculated, but taken as 0.1 eV. The transitions between bands are smeared by 0.1 eV, and their lifetimes, which would smooth peaks and dips, are left out.", "A reflectance is a flat surface's at normal incidence, and the colour is that of its mirror reflection in daylight. They and ε are means over polarisations. The film is free-standing and has that mean ε, and the sunlight is AM1.5G. The sphere is far smaller than the wavelength, and a value for a range is a mean over photon energy. The dip is the lowest clear local minimum from 390 to 750 nm, and its place is only rough.", "r²SCAN puts the filled d bands of Ag too high, so any transitions from them begin too low, in a true metal by some tenths of an eV.", "The lowest plasmon is taken as the first energy at which ε₁ rises through zero with an ε₂ under 2, or under 5 if that zero is sharp. The strongest peak of energy loss can lie far higher. Over 8 eV ε₁ often grazes zero, so the plasmon can be many eV wide, and another zero could have counted. Its energy hasn't been tested against measurement."], "values": {"unscreened_plasma_energy_of_free_electrons_eV": 4.07, "least_unscreened_plasma_energy_over_polarisations_eV": 3.74, "polarisation_of_plasmon_and_onset": "along c", "lowest_plasmon_eV": 11.57, "interband_onset_eV": null, "reflectance_percent": {"450 nm": 34, "550 nm": 43, "633 nm": 49, "650 nm": 50}, "permittivity_at_633_nm": {"ε1": -3.1, "ε2": 8.3}, "dip_in_reflectance": {"wavelength_nm": 400, "reflectance_percent": 31}, "interband_ε2": {"0.5 eV": 73, "0.75 eV": 41, "1 eV": 20, "1.25 eV": 12, "1.5 eV": 8.8, "2 eV": 8.1, "3 eV": 6.5, "5 eV": 7.7}, "plasmonic_quality_−ε1/ε2_at_633_nm": 0.37, "colour_CIELAB": {"L*": 71, "a*": 3, "b*": 11, "C*": 11}, "sunlight_absorbed_by_an_opaque_piece_percent": 40, "daylight_through_a_10_nm_film_percent": 49, "width_of_hyperbolic_range_eV": 0.0, "absorption_of_a_small_sphere_in_water_um2_per_um3": {"400 to 700 nm": 29, "700 to 1350 nm": 8.3}, "mean_interband_ε2_from_800_to_2500_nm": 27}, "structure": {"cell": {"a": 5.053, "b": 15.205, "c": 7.214}, "sites": [["Y", "4k", 0, 0, 0.2349], ["Y", "8n", 0, 0.3411, 0.2432], ["Ir", "2b", 0.5, 0, 0], ["Ag", "2c", 0.5, 0, 0.5], ["Ag", "4i", 0, 0.1758, 0], ["Ag", "4j", 0, 0.1665, 0.5]], "relaxed_in": "r²SCAN", "starting_structure": "a calculated one from the Alexandria database"}, "ground_state": {"method": "r²SCAN", "program": "dft", "energy_above_hull_meV_per_atom": 1, "magnetic_order": "none"}, "notes_on_the_results": {"notes": ["The free electrons' plasma energy is 4.07 eV (4.0 along a, 3.7 along b and 4.4 along c). The plasmon is given for light polarised along c, where the crystal conducts best. That polarisation's ε₁ first rises through zero at 2.44 eV, but with an ε₂ of 7.0 that is too damped to count as a plasmon. The lowest zero that is sharp, or has little loss, is the plasmon at 11.57 eV.", "Up to 8 eV, the mean ε₂ of the transitions between bands has a local peak of 8.6 at 4.7 eV. For light polarised along c, the ε₂ of the transitions between bands is already over 1 at 0.3 eV, the lowest energy that is looked at, so no onset is given. A clear window, in which it stays under 1 just above the plasmon, is looked for only where the plasmon lies under 5 eV.", "At 633 nm, depending on the polarisation, it reflects 49% along a, 50% along b and 46% along c, a contrast of 4 points.", "The absorption of a small sphere of it in water has no strong, clear peak between 0.5 and 5 eV. The sphere's plasmon needs ε₁ near −3.5 and a small ε₂.", "From 4.79 eV to 5.13 eV, ε₁ is negative for one polarisation and positive for another, and that is the widest of several such stretches. But to count as hyperbolic it has to be larger in size than ε₂ in both, and no such range is 0.05 eV wide. Within that stretch it comes nearest at 4.83 eV, where ε is −0.45 + 8.9i along a, 0.14 + 7.9i along b and 0.35 + 7.8i along c."]}, "run_times": {"this_property": ["r²SCAN single point with independent-particle optics (12 atoms, 216 k-points, 108-point k-mesh for the optics, 204 bands, k·p interpolation between the k-points): 2.3 min on 4 vCPUs (AMD EPYC)."]}}